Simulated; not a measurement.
{"formula": "La2ZnAl3", "space_group": "P6_3/mmc", "property": "optical response and colour of a metal", "method": {"name": "r²SCAN", "program": "dft", "known_error": "In our tests on 21 metals, its reflectance near 633 nm missed the measured one by 4 percentage points in the median, but by 19 to 28 in copper, TiN and AuAl₂, and in an earlier test by 38 in VN."}, "notes": ["The spectrum is that of independent particles, without local fields or spin–orbit coupling. The free electrons' damping isn't calculated, but taken as 0.1 eV. The transitions between bands are smeared by 0.1 eV, and their lifetimes, which would smooth peaks and dips, are left out.", "A reflectance is a flat surface's at normal incidence, and the colour is that of its mirror reflection in daylight. They and ε are means over polarisations. The film is free-standing and has that mean ε, and the sunlight is AM1.5G. The sphere is far smaller than the wavelength, and a value for a range is a mean over photon energy.", "r²SCAN misplaces the f levels of La, so the transitions from or to them are unreliable.", "The lowest plasmon is taken as the first energy at which ε₁ rises through zero with an ε₂ under 2, or under 5 if that zero is sharp. The strongest peak of energy loss can lie far higher. Over 8 eV ε₁ often grazes zero, so the plasmon can be many eV wide, and another zero could have counted. Its energy hasn't been tested against measurement."], "values": {"unscreened_plasma_energy_of_free_electrons_eV": 3.49, "least_unscreened_plasma_energy_over_polarisations_eV": 3.02, "polarisation_of_plasmon_and_onset": "along c", "lowest_plasmon_eV": 12.76, "interband_onset_eV": null, "reflectance_percent": {"450 nm": 63, "550 nm": 63, "633 nm": 60, "650 nm": 61}, "permittivity_at_633_nm": {"ε1": -0.93, "ε2": 28}, "interband_ε2": {"0.5 eV": 118, "0.75 eV": 53, "1 eV": 31, "1.25 eV": 39, "1.5 eV": 28, "2 eV": 28, "3 eV": 15, "5 eV": 8.6}, "plasmonic_quality_−ε1/ε2_at_633_nm": 0.03, "colour_CIELAB": {"L*": 83, "a*": -2, "b*": -1, "C*": 3}, "sunlight_absorbed_by_an_opaque_piece_percent": 36, "daylight_through_a_10_nm_film_percent": 14, "width_of_hyperbolic_range_eV": 0.0, "absorption_of_a_small_sphere_in_water_um2_per_um3": {"400 to 700 nm": 12, "700 to 1350 nm": 4.4}, "mean_interband_ε2_from_800_to_2500_nm": 47}, "structure": {"cell": {"a": 5.801, "c": 9.068}, "sites": [["La", "4f", "1/3", "2/3", 0.0789], ["Zn", "2a", 0, 0, 0], ["Al", "6h", 0.83, 0.66, 0.25]], "relaxed_in": "r²SCAN", "starting_structure": "a calculated one from the Alexandria database"}, "ground_state": {"method": "r²SCAN", "program": "dft", "energy_above_hull_meV_per_atom": 34, "magnetic_order": "none"}, "notes_on_the_results": {"notes": ["The free electrons' plasma energy is 3.49 eV (3.0 across c and 4.3 along c). The plasmon is given for light polarised along c, where the crystal conducts best. That polarisation's ε₁ first rises through zero at 1.05 eV, but with an ε₂ of 27 that is too damped to count as a plasmon. The lowest zero that is sharp, or has little loss, is the plasmon at 12.76 eV.", "For light polarised along c, the ε₂ of the transitions between bands is already over 1 at 0.3 eV, the lowest energy that is looked at, so no onset is given. A clear window, in which it stays under 1 just above the plasmon, is looked for only where the plasmon lies under 5 eV.", "At 633 nm, by axis, ε is −3.5 + 26i across c and 4.2 + 33i along c.", "The absorption of a small sphere of it in water has no strong, clear peak between 0.5 and 5 eV, but rises to 62 μm² per μm³ by 5 eV. The sphere's plasmon needs ε₁ near −3.5 and a small ε₂.", "From 1.22 eV to 2.14 eV, ε₁ is negative for one polarisation and positive for another, and that is the widest of several such stretches. But to count as hyperbolic it has to be larger in size than ε₂ in both, and no such range is 0.05 eV wide. Within that stretch it comes nearest at 1.85 eV, where ε is −5.0 + 29i across c and 5.7 + 32i along c."]}, "run_times": {"this_property": ["r²SCAN single point with independent-particle optics (12 atoms, 320 k-points, 169 bands, k·p interpolation between the k-points): 2.5 min on 4 vCPUs (Intel Xeon)."]}}